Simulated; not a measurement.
{"formula": "Cu3FeO6", "space_group": "Cmmm", "property": "altermagnetism and spin splitting", "method": {"name": "r²SCAN+U (U = 3 eV on Cu and 2.5 eV on Fe)", "program": "dft", "known_error": "Its classing of a given order agreed with a second analysis for all 137 antiferromagnets in our tests, so it is as sure as the calculated order and structure."}, "notes": ["These values belong to the calculated collinear order, which may well not be the real one, and another order would have others.", "The remaining notes are on the crystal's structure and ground state.", "In our tests on ten oxides and oxychlorides of divalent Cu, the gap in r²SCAN with a U missed measured ones by 0.4 eV on average, and was from 1.0 too narrow to 0.4 too wide.", "r²SCAN+U can choose the wrong magnetic order, or give one to a crystal that really has none.", "Where Cu is beyond divalent, the gap and the moments can be false: r²SCAN with a U gave both to LaCuO₃, whose films are paramagnetic metals (Wang et al., arXiv:2504.07369, 2025)."], "caution": "The crystal's structure or ground state is in some doubt; see the notes after the results.", "values": {"is_altermagnet": false, "largest_spin_moment_within_a_sphere_μB": 3.96}, "structure": {"cell": {"a": 6.778, "b": 9.543, "c": 3.054}, "sites": [["Cu", "2a", 0, 0, 0], ["Cu", "4f", 0.25, 0.25, 0.5], ["Fe", "2b", 0.5, 0, 0], ["O", "4j", 0, 0.3604, 0.5], ["O", "8p", 0.1976, 0.1261, 0]], "relaxed_in": "r²SCAN+U (U = 3 eV on Cu and 2.5 eV on Fe)", "starting_structure": "a calculated one from the Alexandria database"}, "ground_state": {"method": "r²SCAN+U", "program": "dft", "energy_above_hull_meV_per_atom": 154, "magnetic_order": "antiferromagnetic"}, "notes_on_the_results": {"notes": ["In the calculated order, spins are opposed in all of the Cu2–Cu2 pairs at 3.05 Å and in all of the Fe–Fe pairs at 3.05 Å. An element's sites are numbered as they come in the structure. The real crystal's pattern can be another.", "It isn't an altermagnet, since a translation takes one spin's atoms to the other's, which makes the two spins' bands the same at every k-point. None of the orders that were searched is one.", "The remaining notes are on the crystal's structure and ground state.", "In its magnetic order, a distortion strains the crystal by up to 0.5% and shifts atoms by up to 0.03 Å, which is averaged out in the structure that is given."]}}